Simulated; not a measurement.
{"formula": "Nb2FeAl3", "space_group": "P6_3/mmc", "property": "magnetic ground state among collinear orders", "method": {"name": "r²SCAN", "program": "dft", "known_error": "On metals of V to Ni other than oxides and halides in our tests, it told rightly whether a magnet has a net moment or is an antiferromagnet in 82 of 96, made strong magnets' net moments 14% too large on average, and gave moments to 13 of 22 that have no magnetic order. Its competing phases and elements may have used any of our builds. Put on one zero, their energies agreed within 0.13 meV per atom in nine of ten, but about one magnetic run in fifty ended in another state."}, "notes": ["The moments are spins alone, and a site's is that within a sphere whose radius is about 0.4 of its atom's shortest bond.", "Plain r²SCAN's moments in the antiferromagnetic metals that we tested were about right where the measured ones are large, but 1 to 2 μB too high where those are about 2 μB or less. Plain r²SCAN also gives moments, small or large, to many metals that have no magnetic order."], "caution": "Some of these results are doubtful; see the notes after them.", "values": {"magnetic_order": "antiferromagnetic", "kind_of_order_is_decided_in_this_method": true, "net_moment_μB_per_formula_unit": 0.0, "site_moments_μB": {"Fe": [2.32, -2.32]}, "list_of_orders": [{"order": "the ground state's order (spins opposed in all of the Fe–Fe pairs at 4.05 Å and none at 5.09 Å)", "energy_meV_per_magnetic_atom": -74}, {"order": "spins opposed in all of the Fe–Fe pairs at 4.05 Å and 2/3 at 5.09 Å", "energy_meV_per_magnetic_atom": -29}, {"order": "spins opposed in half of the Fe–Fe pairs at 4.05 Å and none at 5.09 Å", "energy_meV_per_magnetic_atom": -21}, {"order": "spins opposed in half of the Fe–Fe pairs at 4.05 Å and 2/3 at 5.09 Å", "energy_meV_per_magnetic_atom": -15.9}, {"order": "parallel spins", "energy_meV_per_magnetic_atom": 0}]}, "structure": {"cell": {"a": 5.098, "c": 8.051}, "sites": [["Nb", "4f", "1/3", "2/3", 0.0665], ["Fe", "2a", 0, 0, 0], ["Al", "6h", 0.8325, 0.665, 0.25]], "relaxed_in": "r²SCAN", "starting_structure": "a calculated one from the Alexandria database"}, "ground_state": {"method": "r²SCAN", "program": "dft", "energy_above_hull_meV_per_atom": 0}, "notes_on_the_results": {"notes": ["By their coarse meshes of k-points, the list's energies can be several meV off.", "Spins are opposed in all of the Fe–Fe pairs at 4.03 Å and in none at 5.10 Å. The spins form alternating (001) layers, 4.0 Å apart.", "This is the lowest state found from 12 collinear starts. The list's distances and energies, per Fe, are from rougher runs with fewer k-points, on the structure relaxed from parallel spins. With the two compared states relaxed and with the full k-points, this state lies 79 meV per Fe below parallel spins. The list leaves out further states, from −1.2 up."]}}